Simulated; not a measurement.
{"formula": "LaUO2I2", "space_group": "P4mm", "property": "magnetic ground state among collinear orders", "method": {"name": "r²SCAN+rVV10", "program": "dft", "known_error": "On compounds of Ce, Yb and the actinides in our tests, it told rightly whether a magnet has a net moment or is an antiferromagnet in 29 of 41, and gave moments to 30 of 43 that have no magnetic order. Its competing phases and elements may have used any of our builds. Put on one zero, their energies agreed within 0.13 meV per atom in nine of ten, but about one magnetic run in fifty ended in another state."}, "notes": ["The moments are spins alone, and a site's is that within a sphere whose radius is about 0.4 of its atom's shortest bond.", "The values with spin–orbit coupling rest on a further run, with no atom moved and the spins started along c. All the others leave it out. A small change in an actinide's spin doesn't show that the coupling matters little.", "A partly filled 5f shell has several states in r²SCAN, and a calculation can end in one that is up to 0.1 eV per atom above the lowest, with another gap and another ranking of the magnetic orders.", "The moments on uranium are the spins alone, without the orbital moment, which opposes the spin and is usually as large or larger. The real moments on uranium, and their order, may be quite different, or they may vanish.", "r²SCAN puts the filled 5f levels of uranium too high and the empty ones too low, so the real gap may be much wider than r²SCAN's, as it was by 1.5 to 2 eV in our tests of three dioxides.", "With spin–orbit coupling a gap in r²SCAN+rVV10 is usually too narrow, so it needn't be nearer the real one than the gap without."], "caution": "Some of these results are doubtful; see the notes after them.", "values": {"magnetic_order": "antiferromagnetic", "kind_of_order_is_decided_in_this_method": true, "net_moment_μB_per_formula_unit": 0.0, "site_moments_μB": {"U": [2.34, -2.34]}, "with_spin_orbit": {"sizes_of_spin_moments_μB": {"U": 2.22}}, "without_it_on_the_same_k_points": {"sizes_of_spin_moments_μB": {"U": 2.34}}}, "structure": {"cell": {"a": 4.096, "c": 9.15}, "sites": [["La", "1a", 0, 0, 0], ["U", "1b", 0.5, 0.5, 0.2644], ["O", "2c", 0.5, 0, 0.1334], ["I", "1a", 0, 0, 0.4606], ["I", "1b", 0.5, 0.5, 0.7949]], "relaxed_in": "r²SCAN+rVV10", "starting_structure": "a calculated one from the Open Quantum Materials Database"}, "ground_state": {"method": "r²SCAN+rVV10", "program": "dft", "energy_above_hull_meV_per_atom": 2}, "notes_on_the_results": {"notes": ["By their coarse meshes of k-points, the list's energies can be several meV off.", "Spins are opposed in 1/4 of the U–U pairs at 4.10 Å and in half at 5.79 Å. The spins form (102) layers 3.1 Å apart, two up and two down.", "This is the lowest state found from eight collinear starts. The list's distances and energies, per U, are from rougher runs with fewer k-points, on the structure to which parallel spins first relaxed. With the two compared states relaxed and with the full k-points, this state lies 2.6 meV per U below parallel spins. The list leaves out further states, from +117 up. In the list, the state at +473 is a metal.", "Parallel spins gain 9.4 meV per U by a distortion that changes the crystal's symmetry, to which an opposed order led, and the comparison allows for that. Much of that gain may come from another filling of the f orbitals, and not from the atoms' moves.", "In its magnetic order, a distortion strains the crystal by up to 0.8% and shifts atoms by up to 0.01 Å, which is averaged out in the structure that is given. Before that averaging, U has 4 O (1 at 2.35, 1 at 2.36 and 2 at 2.39 Å).", "The ground state's band edges weren't searched for again with spin–orbit coupling, so its gap with that may be too wide."]}}